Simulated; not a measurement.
{"defect": "S in place of Si", "passivant": "H", "place": "3.3 Å into the Si from interface 1, Si(001) under Si₃N₄", "stack": "Si₃N₄ on Si(001)", "series": ["H beside an impurity on one Si site of Si (at Si97) in a stack of Si₃N₄ on Si(001), by the impurity"], "model": "The clean cell has 253 atoms and is 11.5 × 11.5 Å in the plane. It repeats 19 Å of Si and 10 Å of amorphous Si₃N₄, with no vacuum. In the plane the Si has r²SCAN's lattice constant (a = 5.444 Å). The film is one small network of about 2.9 g/cm³, which stands in for the glass. 12% of its atoms are H, which its band edges and permittivity leave out. The channel's atoms with one, two and three bonds to N number 1, 6 and 2 at interface 1, and 2, 5 and 3 at interface 2. The cell has one twofold N atom and one fourfold N atom. The cell is one of 48 networks that were annealed by switching bonds under a model of springs, with 18 H atoms on chosen sorts of site. The learned potential PET-MAD relaxed the lowest, and r²SCAN chose among eight for a low energy, a clean gap, a small field in the channel and a usual density. The cell was aged until 47 anneals and pushes with PET-MAD proposed nothing that r²SCAN put 0.01 eV lower. r²SCAN then relaxed its atoms and its period. A real interface has many local structures, and this is only one.", "method": "Plane-wave PAW DFT in our DFT code, with waves that fade out about a cutoff of 510 eV and end at 561, the one k-point (¼, ¼, ¼) and 0.01 eV of Gaussian smearing. The meta-GGA r²SCAN and the screened hybrid HSE06 each relaxed all the atoms, at a fixed lattice. The learned potential PET-MAD, which knows no charge, relaxed 46 starts of the bare defect and 76 with the passivant, and proposed their forms. Rough neutral single points, and then the relaxed states' orbitals, suggested which charges could be stable with the Fermi level between about -0.2 and 1.4 eV on HSE06's scale below. No charge past ±4 was tried, nor past ±2 in a cell that differs from the clean one only by an O atom or an added H. r²SCAN relaxed the likeliest forms, and any that were built by rule, with the charge +2, +1 or 0 when bare and +3, +2, +1, 0 or −1 with the passivant. In each charge that the bare defect or the passivated one held, it also relaxed any new form among the lowest two that another learned potential found from those forms and 32 or more distortions. For the bare and the passivated defect that search had two rounds, whose starts and forms are counted together, repeats included. The second had more and other distortions, and handed up to twice as many forms to r²SCAN. HSE06 relaxed the lowest of them, and further starts. Each charge's lowest state was then solved again with a free spin and a search for lower electronic states. A charge counts only if it stays at the defect, and its periodic images are removed by this study's own solution of Komsa and Pasquarello's model for layered dielectrics. The single points are only of the charges that HSE06 holds. So small a cell can't show a shallow level. A layer's band edges are calculated apart, in the same functional on a k-mesh, and lined up by the potential at its inner atoms. They are the bulk material's, and lack a thin layer's confinement, though a monolayer's are those of the lone sheet. A crystal's have r²SCAN's shift from spin–orbit coupling, which nothing else has, and a glass's lie in the tails of its bands. No energy has vibrations or temperature.", "known_errors": "Against 10 measured activation energies of H₂'s reaction with dangling bonds and of the H's loss, with zero-point terms, HSE06 was 0.35 eV off on average (16% of their size). That missed our marks, but beat predicting no change between like cases. The others' mean misses were: HISS 0.36 eV (17%), r²SCAN 0.39 eV (18%). At the Si and Ge of a channel, its barriers counted from H₂ in the gas were on average 0.33 eV too low (21%), and its energies to free an H atom 0.48 eV too high (18%). Some of the measured barriers count from H₂ dissolved in the oxide, which could move that first error by 0.1 eV (6%) either way. Those are all in Si, SiGe, SiC or SiO₂, and no other material's, passivant's or step's energy was checked. r²SCAN's anharmonic X–H stretches were on average 2.6% from 12 measured ones, some of them on free surfaces. That failed our check, as it did no better between like cases than predicting no change. Against 10 measured levels of dangling bonds at Si and SiC under SiO₂, HSE06 was 0.58 eV off on average (28% of the gap). That failed our check, as it did no better between like cases than predicting no change. On Si its +1/0 levels were on average 0.31 eV too low (28%), and its 0/−1 levels 0.13 eV too high (12%). On SiC those of a C adatom over a second-layer C, which may not be the measured centre, were 2.01 eV too high (62%). Against 46 measured levels of main-group defects in bulk crystals, placed in the middle of such stacks' channels, HSE06 gave a value for 43, and was 0.13 eV off on average (7% of the gap). That missed our marks, but beat predicting no change between like cases. Against 24 measured levels of transition metals placed likewise, HSE06 was 0.18 eV off on average (13% of the gap). That passed our check. Against 9 measured levels in insulators, which are less surely assigned, HSE06 gave a value for 7, and was 0.54 eV off on average (8% of the insulator's calculated gap), mostly too low. That missed our marks, but beat predicting no change between like cases. Against 36 measured valence offsets at insulators, HSE06 was 0.73 eV off on average (36% of their size), mostly too low. That missed our marks, but beat predicting no change between like cases. HSE06's isotropic hyperfine couplings were a median of 22% from 9 measured ones. That missed our marks, but beat predicting no change between like cases. This stack's HSE06 barrier for holes from Si into amorphous Si₃N₄, as a mean over its interfaces, is 0.43 eV (23%) under the median of 5 laboratories' measurements. This stack's HSE06 barrier for electrons from the valence edge of Si into amorphous Si₃N₄, as a mean over its interfaces, is 0.20 eV (6%) under one laboratory's measurement. At the nitride's K centre (a dangling bond on Si with three N behind it), HSE06 had the neutral's spin on that Si, as measured, at 6 of 6 sites, and the measured negative U at 2 of 6 sites (with no value at 1). The mean of its two levels was 1.22 eV too low (27% of the gap). This is no independent check. A 4×4 k-mesh moved r²SCAN's formation energies of seven defects by up to 0.03 eV (about 1%) in a stack on Si that is 12 Å wide, and a Si vacancy's by 0.18 eV (about 5%) in one of 11 Å. The search for forms had one round unless the method says two, and it can miss a lower one, above all in a glass. After one round, a harder search put some charge over 0.1 eV lower in r²SCAN in 18 of 70 random defects, by 0.55 eV on average (19% of those formation energies) and up to 1.3. After two, a third round did so in 8 of 50 others, by 0.47 eV on average (23% of those formation energies) and up to 1.0. A state with fewer than two unpaired electrons had our DFT code's light search for lower electronic states, and its standard one lowered none of 180 such states. In 139 defects, VASP's r²SCAN levels on the same structures differed by 0.02 eV on average (0.8% of the first layer's HSE06 gap). In 73 cases drawn at random, a wider search from another seed found a passivated form over 0.1 eV lower in r²SCAN for 21, by up to 3.44 eV (74% of its binding energy). In 69 cases, VASP's r²SCAN binding energy on the same structures differed by 0.03 eV on average (0.5%).", "notes": ["The lone interstitial: In HSE06's charge +1 it brings the new bonds Si55–H254 and Si65–H254. In HSE06's charge −1 it brings the new bond Si55–H254.", "With the passivant: In HSE06 these atoms have left their sites in the clean stack, by up to 2.2 Å: in charge 0 and −1, S254. The energies and levels of such a charge include that rearrangement.", "With the passivant: At a level outside the gap of Si, one of the two charges would in time give its carrier to those bands. It stays at the defect here, since this thin cell's gap is wider or its own atoms hold it."], "conventions": "Edges, levels and orbitals count from each functional's own valence edge of Si, where that layer comes nearest to the bare defect, though a lone interstitial inside that layer counts from the edge at its own place. A built-in field makes that edge vary with depth, which moves any energy that changes the charge. A binding energy is what it takes to remove the passivant, and a reaction energy is negative where passivation gives energy off. An energy at an edge or at mid-gap has the Fermi level there in Si, and each defect in its lowest held charge. Atoms keep their numbers in the clean stack, added ones follow those, and z runs across the layers. Each near atom is at its periodic image nearest the defect, so a bond may cross the cell's edge. An IAO charge is an atom's charge in our DFT code's intrinsic atomic orbitals.", "band_edges_eV": {"HSE06": {"Si": {"valence": 0.0, "conduction": 1.13}, "amorphous Si₃N₄": {"valence": -1.53, "conduction": 2.91}}, "HISS": {"Si": {"valence": 0.0, "conduction": 1.41}, "amorphous Si₃N₄": {"valence": -1.81, "conduction": 3.46}}, "TASK": {"Si": {"valence": 0.0, "conduction": 1.0}, "amorphous Si₃N₄": {"valence": -1.42, "conduction": 3.09}}, "r²SCAN": {"Si": {"valence": 0.0, "conduction": 0.76}, "amorphous Si₃N₄": {"valence": -1.19, "conduction": 2.37}}, "G₀W₀ from HSE06, in the bulk crystal, on HSE06's scale, with no like correction to the defect's levels": {"known_error": "G₀W₀'s edges aren't shown to be better than the hybrids'. It has no vertex terms or vibrations, its gap of Si is 1.41 eV, or 26% over the 1.12 measured at room temperature, and a start from r²SCAN made seven crystals' gaps 6 to 15% narrower.", "Si": {"valence": -0.55, "conduction": 0.86}}}, "binding_energy_eV": {"against a free H atom": {"with both in charge +2": {"HSE06": 1.05, "HISS": 1.08, "r²SCAN": 1.21}, "with both in charge +1": {"HSE06": 2.73, "HISS": 2.8, "r²SCAN": 2.7}, "with both in charge 0": {"HSE06": 3.01, "HISS": 3.35, "r²SCAN": 3.13}, "at the valence edge": {"HSE06": 1.79, "HISS": 1.65, "r²SCAN": 2.07}, "at mid-gap": {"HSE06": 2.35, "HISS": 2.35, "r²SCAN": 2.45}, "at the conduction edge": {"HSE06": 3.24, "HISS": 3.5, "r²SCAN": 3.14}}, "against interstitial H, as found at one place 8.5 Å into the Si": {"at the valence edge, where HSE06 gives that the charge +1": {"HSE06": 0.27, "r²SCAN": 0.7}, "at mid-gap, where HSE06 gives that the charge +1": {"HSE06": 1.4, "r²SCAN": 1.45}, "at the conduction edge, where HSE06 gives that the charge −1": {"HSE06": 2.3, "r²SCAN": 2.24}}}, "reaction_energy_at_mid-gap_eV": {"exchanging atoms with H₂ molecules": {"HSE06": -0.09, "HISS": -0.09}}, "effect on the gap of Si": {"bare, it has a deep level in the gap; with the passivant, it has a deep level in the gap": ["HSE06", "HISS", "TASK", "r²SCAN"]}, "lowest_held_charges_as_the_Fermi_level_rises_through_that_gap": {"bare": {"HSE06": ["+2", "+1", "0"], "HISS": ["+2", "+1", "0"], "TASK": ["+2", "+1", "0"], "r²SCAN": ["+2", "+1"]}, "passivated": {"HSE06": ["+1", "0", "−1"], "HISS": ["+1", "0", "−1"], "TASK": ["+1", "0", "−1"], "r²SCAN": ["+1", "0", "−1"]}}, "charge_transition_levels_eV": {"bare": {"+2/+1": {"HSE06": 0.94, "HISS": 1.15, "TASK": 0.76, "r²SCAN": 0.63}, "+1/0": {"HSE06": 1.0, "HISS": 1.33, "TASK": 0.95, "r²SCAN": 0.81}}, "passivated": {"+3/+2, which are never the lowest together in HSE06": {"HSE06": 0.2, "HISS": 0.33, "TASK": -0.05, "r²SCAN": -0.06}, "+3/+1": {"HSE06": -0.27, "TASK": -0.51, "r²SCAN": -0.46}, "+2/+1, which are never the lowest together in HSE06": {"HSE06": -0.74, "HISS": -0.57, "TASK": -0.98, "r²SCAN": -0.87}, "+1/0": {"HSE06": 0.73, "HISS": 0.78, "TASK": 0.33, "r²SCAN": 0.38}, "0/−1": {"HSE06": 0.9, "HISS": 1.25, "TASK": 0.8, "r²SCAN": 0.7}}}, "agreement_of_the_functionals": {"spread_of_the_binding_energy_at_mid-gap": "0.10 eV, or 4% of HSE06's binding energy", "all_give_the_reaction_with_the_elements_one_sign": true}, "bare_at_mid-gap_in_HSE06": [{"charge": "+2", "net_spin_moment_mu_B": 0, "atoms": [{"atom": "S254", "bonds_angstrom": {"Si104": 2.287, "Si85": 2.335, "Si87": 2.336}, "bond_angles_degrees": [107.7, 109.3, 111.7], "iao_charge": -0.19}], "new_bonds_angstrom": {"Si85–S254": 2.34, "Si87–S254": 2.34, "Si104–S254": 2.29, "Si105–N245": 1.95}, "largest_move_of_a_host_atom_angstrom": {"within 5 Å": 0.99, "beyond": 0.26}, "included_correction_for_periodic_images_eV": 0.19}], "passivated_in_HSE06": [{"charge": "+3", "net_spin_moment_mu_B": 0, "atoms": [{"atom": "S254", "bonds_angstrom": {"Si104": 2.294, "Si85": 2.334, "Si87": 2.337}, "bond_angles_degrees": [108.0, 108.8, 111.8], "iao_charge": -0.19}, {"atom": "H255", "bonds_angstrom": {"Si95": 1.612, "Si86": 1.715}, "bond_angles_degrees": [153.3]}, {"atom": "Si86", "bonds_angstrom": {"H255": 1.715, "Si98": 2.342, "Si78": 2.35, "Si75": 2.374}, "bond_angles_degrees": [88.2, 103.5, 108.8, 117.7, 118.2, 118.5], "iao_charge": 0.23, "iao_charge_in_the_clean_stack": 0.0}, {"atom": "Si95", "bonds_angstrom": {"H255": 1.612, "Si102": 2.412, "Si83": 2.446}, "bond_angles_degrees": [97.4, 102.3, 106.9], "iao_charge": 0.2, "iao_charge_in_the_clean_stack": 0.01}], "new_bonds_angstrom": {"Si85–S254": 2.33, "Si86–H255": 1.71, "Si87–S254": 2.34, "Si95–H255": 1.61, "Si104–S254": 2.29, "Si105–N245": 1.9}, "broken_bonds_angstrom": {"Si86–Si95": 3.24}, "largest_move_of_a_host_atom_angstrom": {"within 5 Å": 1.06, "beyond": 0.14}, "localised_orbitals": [{"eV": 0.31, "spin": "both", "filling": 0.0, "share_on_the_near_atoms": 0.67, "largest_shares": {"Si86": 0.2, "Si95": 0.13, "H255": 0.11, "Si105": 0.05}}], "included_correction_for_periodic_images_eV": 0.52}, {"charge": "+2", "net_spin_moment_mu_B": 1, "atoms": [{"atom": "S254", "bonds_angstrom": {"Si104": 2.296, "Si85": 2.326, "Si87": 2.353}, "bond_angles_degrees": [107.6, 108.7, 113.0], "iao_charge": -0.2}, {"atom": "H255", "bonds_angstrom": {"Si95": 1.531}, "iao_charge": -0.09}, {"atom": "Si86", "bonds_angstrom": {"Si78": 2.317, "Si75": 2.331, "Si98": 2.336}, "bond_angles_degrees": [111.0, 116.0, 118.0], "iao_charge": -0.02, "iao_charge_in_the_clean_stack": 0.0}, {"atom": "Si95", "bonds_angstrom": {"H255": 1.531, "Si102": 2.413, "Si83": 2.458, "Si105": 2.555}, "bond_angles_degrees": [99.2, 101.5, 102.3, 103.6, 119.0, 126.7], "iao_charge": 0.11, "iao_charge_in_the_clean_stack": 0.01}], "new_bonds_angstrom": {"Si85–S254": 2.33, "Si87–S254": 2.35, "Si95–H255": 1.53, "Si104–S254": 2.3, "Si105–N245": 1.91}, "broken_bonds_angstrom": {"Si86–Si95": 3.33}, "largest_move_of_a_host_atom_angstrom": {"within 5 Å": 1.08, "beyond": 0.14}, "hirshfeld_spins": {"Si86": 0.38, "Si95": 0.11}, "hyperfine_couplings_MHz": [{"atom": "Si86", "isotope": "Si-29", "isotropic": -211.5, "principal_values": [-323.1, -156.0, -155.4]}, {"atom": "Si95", "isotope": "Si-29", "isotropic": -186.5, "principal_values": [-212.6, -175.8, -171.1]}, {"atom": "Si105", "isotope": "Si-29", "isotropic": -67.3, "principal_values": [-77.7, -62.3, -61.9]}, {"atom": "H255", "isotope": "H-1", "isotropic": -30.9, "principal_values": [-45.2, -44.2, -3.4]}], "localised_orbitals": [{"eV": 0.02, "spin": "up", "filling": 1.0, "share_on_the_near_atoms": 0.67, "largest_shares": {"Si86": 0.29, "H255": 0.1, "Si95": 0.07, "Si75": 0.04}}], "included_correction_for_periodic_images_eV": 0.2}, {"charge": "+1", "net_spin_moment_mu_B": 0, "atoms": [{"atom": "S254", "bonds_angstrom": {"Si104": 2.198, "Si87": 2.249}, "bond_angles_degrees": [115.0], "iao_charge": -0.33}, {"atom": "H255", "bonds_angstrom": {"Si85": 1.471}, "iao_charge": -0.09}], "new_bonds_angstrom": {"Si85–H255": 1.47, "Si87–S254": 2.25, "Si104–S254": 2.2, "Si105–N245": 1.98}, "largest_move_of_a_host_atom_angstrom": {"within 5 Å": 0.98}, "included_correction_for_periodic_images_eV": 0.01, "near_atoms_angstrom": {"S254": [0.95, -0.92, 0.64], "H255": [-0.72, -1.25, -0.73], "Si87": [2.09, -1.07, -1.29], "Si85": [-1.92, -1.11, -1.57], "Si95": [0.15, 2.88, 0.56], "Si105": [0.15, 1.15, 2.72], "Si104": [0.26, -2.83, 1.47], "Si73": [-1.8, 0.97, -2.61], "Si78": [1.97, 0.92, -2.55], "Si83": [-1.72, 2.78, -1.04], "Si86": [1.99, 2.76, -1.04], "Si109": [-2.08, 0.18, 3.08], "Si114": [2.34, 0.07, 2.97], "Si93": [-3.7, -1.12, -0.11], "Si106": [4.02, 0.61, 1.4], "Si76": [-1.88, -3.01, -2.87], "Si94": [0.18, -4.57, -0.16], "Si98": [3.96, 2.71, 0.25], "Si82": [-1.81, -4.82, -1.38]}}, {"charge": "0", "net_spin_moment_mu_B": 1, "atoms": [{"atom": "S254", "bonds_angstrom": {"Si105": 2.147, "Si95": 2.187}, "bond_angles_degrees": [138.3], "iao_charge": -0.4}, {"atom": "H255", "bonds_angstrom": {"Si85": 1.492}, "iao_charge": -0.08}, {"atom": "Si87", "bonds_angstrom": {"Si99": 2.304, "Si77": 2.323, "Si78": 2.327}, "bond_angles_degrees": [106.4, 112.4, 113.6], "iao_charge": -0.02, "iao_charge_in_the_clean_stack": 0.0}, {"atom": "Si95", "bonds_angstrom": {"S254": 2.187, "Si83": 2.35, "Si86": 2.363, "Si102": 2.466}, "bond_angles_degrees": [84.3, 101.6, 109.5, 112.0, 113.2, 132.6], "iao_charge": 0.22, "iao_charge_in_the_clean_stack": 0.01}, {"atom": "Si105", "bonds_angstrom": {"S254": 2.147, "Si114": 2.397, "Si109": 2.438, "Si104": 2.46}, "bond_angles_degrees": [93.7, 95.7, 100.0, 114.4, 114.5, 137.6], "iao_charge": 0.14, "iao_charge_in_the_clean_stack": -0.03}], "new_bonds_angstrom": {"Si85–H255": 1.49, "Si95–S254": 2.19, "Si104–Si105": 2.46, "Si105–S254": 2.15}, "broken_bonds_angstrom": {"Si95–Si105": 4.05}, "largest_move_of_a_host_atom_angstrom": {"within 5 Å": 0.93, "beyond": 0.22}, "hirshfeld_spins": {"Si87": 0.49}, "hyperfine_couplings_MHz": [{"atom": "Si87", "isotope": "Si-29", "isotropic": -319.4, "principal_values": [-445.9, -256.6, -255.7]}, {"atom": "Si90", "isotope": "Si-29", "isotropic": -37.9, "principal_values": [-47.3, -33.6, -32.9]}, {"atom": "Si72", "isotope": "Si-29", "isotropic": -30.8, "principal_values": [-40.9, -26.2, -25.2]}, {"atom": "S254", "isotope": "S-33", "isotropic": 23.8, "principal_values": [22.6, 23.1, 25.7]}], "localised_orbitals": [{"eV": 1.22, "spin": "down", "filling": 0.0, "share_on_the_near_atoms": 0.55, "largest_shares": {"Si87": 0.31, "H255": 0.05}}], "included_correction_for_periodic_images_eV": 0.0}, {"charge": "−1", "net_spin_moment_mu_B": 0, "atoms": [{"atom": "S254", "bonds_angstrom": {"Si105": 2.144, "Si95": 2.183}, "bond_angles_degrees": [138.8], "iao_charge": -0.37}, {"atom": "H255", "bonds_angstrom": {"Si85": 1.488}, "iao_charge": -0.07}, {"atom": "Si95", "bonds_angstrom": {"S254": 2.183, "Si83": 2.351, "Si86": 2.368, "Si102": 2.461}, "bond_angles_degrees": [83.1, 102.5, 110.8, 111.4, 113.1, 132.0], "iao_charge": 0.2, "iao_charge_in_the_clean_stack": 0.01}, {"atom": "Si105", "bonds_angstrom": {"S254": 2.144, "Si114": 2.397, "Si109": 2.431, "Si104": 2.45}, "bond_angles_degrees": [92.2, 95.6, 100.3, 114.9, 115.2, 137.9], "iao_charge": 0.14, "iao_charge_in_the_clean_stack": -0.03}], "new_bonds_angstrom": {"Si85–H255": 1.49, "Si95–S254": 2.18, "Si104–Si105": 2.45, "Si105–S254": 2.14}, "broken_bonds_angstrom": {"Si95–Si105": 4.05}, "largest_move_of_a_host_atom_angstrom": {"within 5 Å": 0.92, "beyond": 0.2}, "localised_orbitals": [{"eV": 0.61, "spin": "both", "filling": 1.0, "share_on_the_near_atoms": 0.57, "largest_shares": {"Si87": 0.32, "Si77": 0.06, "H255": 0.06, "Si99": 0.05}}], "included_correction_for_periodic_images_eV": 0.08}], "hydrogen's_vibrations_in_r²SCAN": {"charge": "+1", "stretches_with_only_that_bond's_atoms_moving_per_cm": [{"bond": "Si85–H255", "length_angstrom": 1.469, "with_H": {"harmonic": 2272, "anharmonic_fundamental": 2189}, "with_D": {"harmonic": 1635, "anharmonic_fundamental": 1592}}], "harmonic_modes_of_its_H_with_all_other_atoms_held_per_cm": [518, 545, 2240], "their_zero_point_energy_eV": {"H": 0.205, "D": 0.145}}, "higher_forms_with_the_passivant": {"charge +3": {"r²SCAN": [{"eV_higher": 0.05, "net_spin_moment_mu_B": 0, "new_bonds_angstrom": {"Si83–H255": 1.72, "Si85–S254": 2.35, "Si87–S254": 2.34, "Si95–H255": 1.6, "Si104–S254": 2.3, "Si105–N245": 1.91}, "broken_bonds_angstrom": {"Si83–Si95": 3.24}}, {"eV_higher": 0.13, "net_spin_moment_mu_B": 0, "new_bonds_angstrom": {"Si69–H255": 1.61, "Si78–H255": 1.58, "Si85–S254": 2.34, "Si87–S254": 2.32, "Si104–S254": 2.3, "Si105–N245": 1.94}, "broken_bonds_angstrom": {"Si69–Si78": 3.05}}, {"eV_higher": 0.81, "net_spin_moment_mu_B": 0, "new_bonds_angstrom": {"Si85–S254": 2.49, "Si87–S254": 2.47, "Si104–S254": 2.34, "Si105–N245": 1.92, "S254–H255": 1.37}}]}, "charge +2": {"r²SCAN": [{"eV_higher": 0.71, "net_spin_moment_mu_B": 1, "new_bonds_angstrom": {"Si78–H255": 1.64, "Si85–S254": 2.35, "Si87–S254": 2.35, "Si104–S254": 2.28, "Si105–N245": 1.96}}]}, "charge +1": {"r²SCAN": [{"eV_higher": 0.08, "net_spin_moment_mu_B": 0, "new_bonds_angstrom": {"Si85–S254": 2.24, "Si87–H255": 1.47, "Si104–S254": 2.2, "Si105–N245": 2.0}}, {"eV_higher": 0.38, "net_spin_moment_mu_B": 0, "new_bonds_angstrom": {"Si85–S254": 2.27, "Si87–S254": 2.26, "Si104–S254": 2.27, "Si105–H255": 1.47}}, {"eV_higher": 0.8, "net_spin_moment_mu_B": 0, "new_bonds_angstrom": {"Si85–H255": 1.49, "Si87–Si104": 2.5, "Si104–S254": 2.13, "Si105–N245": 1.97, "Si112–S254": 2.15}, "broken_bonds_angstrom": {"Si104–Si112": 3.66}}, {"eV_higher": 0.88, "net_spin_moment_mu_B": 0, "new_bonds_angstrom": {"Si85–S254": 2.38, "Si87–S254": 2.33, "Si104–S254": 2.33, "Si105–N245": 2.01, "N248–H255": 1.02}, "broken_bonds_angstrom": {"Si114–N248": 3.07}}, {"eV_higher": 1.44, "net_spin_moment_mu_B": 0, "new_bonds_angstrom": {"Si85–S254": 2.32, "Si86–H255": 1.6, "Si87–S254": 2.4, "Si95–H255": 1.81, "Si104–S254": 2.3, "Si105–N245": 1.95}, "broken_bonds_angstrom": {"Si86–Si95": 3.39}}, {"eV_higher": 1.5, "net_spin_moment_mu_B": 0, "new_bonds_angstrom": {"Si78–H255": 1.66, "Si85–S254": 2.34, "Si87–S254": 2.37, "Si104–S254": 2.26, "Si105–N245": 1.98}}]}, "charge 0": {"r²SCAN": [{"eV_higher": 0.54, "net_spin_moment_mu_B": 1, "new_bonds_angstrom": {"Si85–H255": 1.47, "Si104–S254": 2.18, "Si105–S254": 2.27}}, {"eV_higher": 0.64, "net_spin_moment_mu_B": 1, "new_bonds_angstrom": {"Si85–S254": 2.24, "Si87–H255": 1.47, "Si104–S254": 2.2, "Si105–N245": 2.02}, "broken_bonds_angstrom": {"Si95–Si105": 2.99}}, {"eV_higher": 2.03, "net_spin_moment_mu_B": 1, "new_bonds_angstrom": {"Si78–H255": 1.65, "Si85–S254": 2.36, "Si87–S254": 2.37, "Si104–S254": 2.26, "Si105–N245": 2.04}}]}, "charge −1": {"r²SCAN": [{"eV_higher": 0.87, "net_spin_moment_mu_B": 0, "new_bonds_angstrom": {"Si85–H255": 1.47, "Si104–S254": 2.15, "Si105–S254": 2.23}}, {"eV_higher": 0.92, "net_spin_moment_mu_B": 0, "new_bonds_angstrom": {"Si87–H255": 1.52, "Si104–S254": 2.15, "Si105–S254": 2.2}}, {"eV_higher": 1.0, "net_spin_moment_mu_B": 0, "new_bonds_angstrom": {"Si87–H255": 1.47, "Si104–S254": 2.16, "Si105–S254": 2.21}}]}}, "run_times": ["r²SCAN relaxation in our DFT code, 25 runs (253 to 254 atoms): 48 to 325 s each on 16 vCPUs (AMD EPYC, AMD EPYC 9755, Intel Xeon).", "search of the defect's forms with the learned potential PET-MAD, 6 runs (253 to 254 atoms): 172 to 618 s each on 16 vCPUs (AMD EPYC, Intel Xeon).", "r²SCAN single point with a search for lower states in our DFT code, 4 runs (253 to 254 atoms): 81 to 164 s each on 16 vCPUs (AMD EPYC).", "r²SCAN rough single points on the proposed forms in our DFT code, 12 runs (253 to 254 atoms): 26 to 203 s each on 16 vCPUs (AMD EPYC, AMD EPYC 9755, Intel Xeon, Intel Xeon 6975P-C).", "r²SCAN relaxation in our DFT code, 56 runs (253 to 254 atoms): 10 to 29 s each on one H100.", "relaxations with a learned potential, and not DFT, 22 runs (253 to 254 atoms): 4 to 16 s each on one shared H100.", "r²SCAN single point with a search for lower states in our DFT code, 10 runs (253 to 254 atoms): 11 to 17 s each on one H100.", "HSE06 relaxation in our DFT code (253 atoms): 280 s on 16 vCPUs (AMD EPYC).", "HSE06 single point with a search for lower states in our DFT code (253 atoms): 389 s on 32 vCPUs (AMD EPYC).", "HSE06 relaxation in our DFT code, 13 runs (253 to 254 atoms): 14 to 34 s each on one H100.", "HSE06 single point with a search for lower states in our DFT code, 9 runs (253 to 254 atoms): 30 to 37 s each on one H100.", "HISS single point with a search for lower states in our DFT code, 8 runs (253 to 254 atoms): 44 to 53 s each on one H100.", "HISS single point with a search for lower states in our DFT code (253 atoms): 376 s on 32 vCPUs (AMD EPYC).", "TASK single point with a search for lower states in our DFT code, 8 runs (253 to 254 atoms): 10 to 16 s each on one H100.", "TASK single point with a search for lower states in our DFT code (253 atoms): 80 s on 16 vCPUs (AMD EPYC).", "r²SCAN displacements of hydrogen in our DFT code (254 atoms): 443 s on 16 vCPUs (AMD EPYC 9755).", "HSE06 relaxation in our DFT code (254 atoms): 26 s on one H200.", "HSE06 single point with a search for lower states in our DFT code, 2 runs (254 atoms): 33 s each on one H200."]}